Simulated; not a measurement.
{"formula": "ScRhPtAu", "space_group": "Pmmm", "property": "plasma frequency and Fermi velocity", "method": {"name": "r²SCAN", "program": "The DFT code and BoltzTraP2 26.3.1", "known_error": "In our tests on 28 metals, its plasma frequencies missed the measured ones by 13% in the median and were mostly too high, most of all in the magnets Fe and FeSn, at 1.7 and 2.6 times the measured."}, "notes": ["BoltzTraP2 interpolated the bands from 510 irreducible k-points. The sums over the Fermi surface are at 300 K, without spin–orbit coupling. The plasma frequency is Drude's, unscreened. All electrons are taken to have one mean free path λ, which isn't calculated. Correlations that make electrons heavier are left out."], "structure": {"cell": {"a": 3.891, "b": 4.034, "c": 4.069}, "sites": [["Sc", "1a", 0, 0, 0], ["Rh", "1f", 0.5, 0.5, 0], ["Pt", "1d", 0.5, 0, 0.5], ["Au", "1g", 0, 0.5, 0.5]], "relaxed_in": "r²SCAN", "starting_structure": "a calculated one from the Alexandria database"}, "values": {"plasma_frequency_eV": 4.23, "rms_fermi_velocity_1e5_m_per_s": 3.8, "resistivity_times_mean_free_path_1e-16_ohm_m2": 11.5, "lowest_plasma_frequency_eV": 3.99, "highest_plasma_frequency_eV": 4.68, "resistivity_times_mean_free_path_along_best_axis_1e-16_ohm_m2": 9.54, "resistivity_times_mean_free_path_along_worst_axis_1e-16_ohm_m2": 13.1}, "ground_state": {"method": "r²SCAN", "program": "dft", "energy_above_hull_meV_per_atom": 12, "magnetic_order": "none"}, "notes_on_the_results": {"notes": ["The plasma frequency is 4.68 eV along c, 3.99 along b and 3.99 along a, with a root mean square of 4.23. On their own k-mesh, these sums have 0.76 states per eV and atom at the Fermi level.", "The resistivity times λ is 9.54 × 10⁻¹⁶ Ω m² along c, 12.4 along b and 13.1 along a, with a harmonic mean of 11.5."]}, "run_times": {"this_property": ["r²SCAN single point with band energies, 3 runs (4 atoms, 686 k-points): from 11 s (bands at 200 k-points) to 19 s (bands at 320 k-points) on 4 vCPUs (AMD EPYC), summing to 44 s.", "BoltzTraP2, band interpolation and Boltzmann transport, 2 runs (4 atoms, 5 bands): 6 s (200 irreducible k-points) and 8 s (510 irreducible k-points) on 4 vCPUs (AMD EPYC).", "Together these used 3.9 vCPU-minutes."]}}